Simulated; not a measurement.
{"formula": "TiMn4Ga", "space_group": "C2/m", "property": "Bader charges", "method": {"name": "r²SCAN, with Bader's analysis of the density", "program": "our DFT code", "known_error": "In our tests on over 100 crystals, our DFT code's and VASP's mean charges of an element differed by 0.01 e in the median, and by about 0.3 e at most, in perchlorates, where our DFT code's match a calculation with all the electrons."}, "notes": ["Sites are numbered by element in the order of the structure's list, and are given only where an element's atoms differ by 0.05 e or more.", "A Bader charge is not an oxidation state: in a salt it's usually smaller, and in an alloy it also counts how the atoms share the space.", "Our own script averages the atoms' charges, and gives any maximum of the density on a bond between two like atoms of a non-metal or metalloid to those atoms.", "Electrons between the atoms, as in an electride, count as an atom's unless the density has a maximum there.", "The remaining notes are on the crystal's structure and ground state.", "r²SCAN can give a metal moments that are too large, or that the real one lacks, and can choose the wrong order.", "r²SCAN's large moments on Mn made several metals' volumes over 5% too large in our tests."], "caution": "The crystal's structure or ground state is in some doubt; see the notes after the results.", "values": {"mean_charges_e": {"Ti": 1.08, "Mn": -0.08, "Ga": -0.74}, "charges_of_unlike_sites_e": {"Mn1": -0.15, "Mn2": -0.02}, "mean_basin_volumes_Å3": {"Ti": 11.3, "Mn": 14.7, "Ga": 17.4}}, "structure": {"cell": {"a": 8.65, "b": 3.981, "c": 5.438, "beta": 110.91}, "sites": [["Ti", "2a", 0, 0, 0], ["Mn", "4i", 0.3379, 0, 0.1638], ["Mn", "4i", 0.3262, 0, 0.6563], ["Ga", "2c", 0, 0, 0.5]], "relaxed_in": "r²SCAN", "starting_structure": "a calculated one from the Alexandria database"}, "ground_state": {"method": "r²SCAN", "program": "our DFT code", "energy_above_hull_meV_per_atom": 36, "magnetic_order": "antiferromagnetic", "kind_of_order_is_decided_in_this_method": false}, "notes_on_the_results": {"notes": ["The remaining notes are on the crystal's structure and ground state.", "The crystal's relaxation moved far from the starting structure.", "The magnetic order is undecided, since the lowest states are too close to rank with confidence."]}, "run_times": {"this_property": ["Our DFT code, r²SCAN single point with Bader charges (12 atoms, 594 k-points, spin-polarised): 1.8 min on 16 vCPUs (AMD EPYC)."]}}